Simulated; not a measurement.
{"formula": "C6H8N4", "space_group": "Pna2_1", "property": "spin–orbit splittings at the band edges", "method": {"name": "r²SCAN with spin–orbit coupling", "program": "dft", "known_error": "In our tests on 11 semiconductors with no atom heavier than tellurium, r²SCAN's split-off energies were typically 5% under the measured ones (in Carrier and Wei, arXiv:cond-mat/0403409), while its gaps are usually too narrow, and its spin splittings have had only one test against measurement (Sakano et al., arXiv:1205.3005)."}, "notes": ["The bands, and so the gap, were made self-consistent with spin–orbit coupling, with no atom moved.", "Coordinates of k are in the reciprocal axes of the conventional cell."], "caution": "The crystal's structure or ground state is in some doubt; see the notes after the results.", "structure": {"cell": {"a": 10.637, "b": 7.703, "c": 7.069}, "sites": [["C", "4a", 0.0052, 0.1479, 0], ["C", "4a", 0.0571, 0.3076, 0.0344], ["C", "4a", 0.0672, 0.99, 0.0474], ["C", "4a", 0.1787, 0.3203, 0.1382], ["C", "4a", 0.1941, 0.0029, 0.1365], ["C", "4a", 0.242, 0.1629, 0.1834], ["H", "4a", 0.0411, 0.5744, 0.0129], ["H", "4a", 0.0636, 0.1557, 0.4549], ["H", "4a", 0.0852, 0.8602, 0.4299], ["H", "4a", 0.0762, 0.5458, 0.4006], ["H", "4a", 0.1576, 0.3569, 0.7238], ["H", "4a", 0.1681, 0.6726, 0.755], ["H", "4a", 0.2152, 0.736, 0.1413], ["H", "4a", 0.1965, 0.9661, 0.7467], ["N", "4a", 0.0054, 0.4565, 0.9748], ["N", "4a", 0.0233, 0.8351, 0.0163], ["N", "4a", 0.2188, 0.4756, 0.1795], ["N", "4a", 0.2448, 0.3539, 0.6676]], "relaxed_in": "r²SCAN+rVV10", "starting_structure": "a measured one from the Crystallography Open Database"}, "values": {"r²SCAN_gap_without_the_coupling_eV": 1.43, "r²SCAN_gap_with_the_coupling_eV": 1.43, "valence_top_at": "near k = (0, 0.42, 0)", "conduction_bottom_at": "zone-boundary point k = (0, 0.5, 0.5)", "valence_spin_splitting_meV": 0, "conduction_spin_splitting_meV": 0}, "ground_state": {"method": "r²SCAN+rVV10", "program": "dft", "energy_above_hull_meV_per_atom": 161, "magnetic_order": "none"}, "notes_on_the_results": {"notes": ["Without the coupling, neither edge is a threefold level that lies clear of the other bands, so no split-off energy is given.", "Spins at the valence edge: the band's two branches lie within 1 meV of each other. The edge lies 0.068 Å⁻¹ from the zone-boundary point k = (0, 0.5, 0), where time reversal makes them meet, and 13 meV higher than the band there. That is more than the splitting, so the edge has been moved by something else, and no linear coefficient describes it.", "Spins at the conduction edge: the band's two branches lie within 1 meV of each other. At the zone-boundary point k = (0, 0.5, 0.5) the level is fourfold, or nearly, so no one linear coefficient describes it.", "The remaining notes are on the crystal's structure and ground state.", "In our tests on crystals of molecules, so narrow a gap in r²SCAN+rVV10 was typically 25 to 40% narrower than HSE06's, which may itself be too narrow."]}, "run_times": {"this_property": ["r²SCAN single point, 2 runs (72 atoms): 11 s (24 k-points) and 14 s (72 k-points) on 16 vCPUs (AMD EPYC).", "r²SCAN single point with band energies, 3 runs (72 atoms, 24 k-points): from 26 s (bands at 44 k-points) to 40 s (bands at 7 k-points) on 16 vCPUs, summing to 1.7 min.", "r²SCAN+SOC single point with band energies (72 atoms, 24 k-points, with a search for the band edges over many further k-points): 2.1 min on 16 vCPUs (AMD EPYC).", "Together these used 67 vCPU-minutes."]}}